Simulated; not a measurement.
{"formula": "Ga3AlN4", "space_group": "P-43m", "property": "Seebeck coefficient against doping and temperature", "of": {"carriers": "electrons"}, "method": {"name": "Boltzmann equation at a constant relaxation time, on HSE06's bands with spin–orbit coupling, as our own script fitted them to its levels and r²SCAN's", "program": "The DFT code and BoltzTraP2 26.3.1"}, "notes": ["BoltzTraP2 interpolated the bands from 173 k-points that symmetry leaves distinct, and misses further points near the edges by about 1 meV.", "Each mass is that of one parabolic band with as many electrons and the same conductivity or Seebeck coefficient.", "While one sign of carrier conducts, the coefficient depends on how the relaxation time changes with energy, and not on its length. The second set of values has scattering in proportion to the density of states, which in doped crystals missed measurements by more, nearly always falling short, and sometimes had the wrong sign.", "The highest power factor is sought among the dopings of 10¹⁷ to 10²¹ per cm³ that give the coefficient the carriers' own sign, and leave the Fermi level within 0.5 eV of the gap.", "Doping only moves the Fermi level in the static crystal's bands, which is crude at 10²¹ per cm³. Phonon drag and polarons are left out, and whether the crystal can be so doped or so heated isn't calculated.", "The remaining notes are on the crystal's structure and ground state.", "The gap in r²SCAN is typically 20 to 30% too narrow, by our tests."], "caution": "Some of these results are doubtful; see the notes after them.", "structure": {"cell": {"a": 4.466}, "sites": [["Ga", "3c", 0, 0.5, 0.5], ["Al", "1a", 0, 0, 0], ["N", "4e", 0.2447, 0.2447, 0.2447]], "relaxed_in": "r²SCAN", "starting_structure": "a calculated one from the Open Quantum Materials Database"}, "values": {"net_doping_per_cm3": [1e+18, 1e+19, 1e+20, 1e+21], "seebeck_coefficient_microvolt_per_K": {"300 K": [-309, -132, -35, null], "600 K": [-399, -210, -69, null], "900 K": [-454, -260, -100, null]}, "seebeck_coefficient_with_scattering_by_density_of_states_microvolt_per_K": {"300 K": [-261, -96, -18, null], "600 K": [-349, -163, -38, null], "900 K": [-401, -209, -59, null]}, "conductivity_over_relaxation_time_1e18_per_ohm_m_s": {"300 K": [0.12, 1.1, 9.9, null], "600 K": [0.11, 1.1, 9.8, null], "900 K": [0.11, 1.1, 9.6, null]}, "fermi_level_above_the_conduction_band_bottom_eV": {"300 K": [-0.02, 0.06, 0.3, null], "600 K": [-0.11, 0.03, 0.29, null], "900 K": [-0.21, -0.02, 0.28, null]}, "conductivity_mass_in_electron_masses": {"300 K": [0.24, 0.25, 0.28, null], "600 K": [0.25, 0.26, 0.29, null], "900 K": [0.26, 0.27, 0.29, null]}, "seebeck_mass_in_electron_masses": {"300 K": [0.24, 0.24, 0.25, null], "600 K": [0.24, 0.24, 0.25, null], "900 K": [0.24, 0.25, 0.26, null]}, "highest_power_factor_over_relaxation_time_1e10_W_per_m_K2_s": {"300 K": 2.0, "600 K": 5.5, "900 K": 9.9}, "doping_at_that_power_factor_per_cm3": {"300 K": 1e+19, "600 K": 3e+19, "900 K": 5e+19}, "seebeck_coefficient_at_that_power_factor_microvolt_per_K": {"300 K": -128, "600 K": -136, "900 K": -135}, "gap_of_these_bands_eV": 3.62}, "ground_state": {"method": "r²SCAN", "program": "dft", "energy_above_hull_meV_per_atom": 12, "magnetic_order": "none"}, "notes_on_the_results": {"notes": ["The bands are r²SCAN's, corrected by a fit to HSE06's own levels at 56 k-points. Near the edges the fit misses a point that is left out of it by about 2 meV, on average.", "The bands have a gap of 3.62 eV, against a gap of 2.81 eV in r²SCAN with spin–orbit coupling.", "Within 0.3 eV of their bottom, the conduction bands have minima at Γ (one valley).", "A null Seebeck coefficient at one doping is where the Fermi level would lie over 0.5 eV beyond the gap, which wasn't calculated.", "The remaining notes are on the crystal's structure and ground state.", "Another structure of this formula, one from the Materials Project in space group Pm, lies 8 meV per atom below the crystal."], "on_the_method": {"known_error": "In our only tests with gaps over 1 eV in r²SCAN, on three oxides and TiCoSb, whose gaps reach 2.2 eV, it fell short of all 14 measured coefficients, typically by a third."}}, "run_times": {"this_property": ["r²SCAN+SOC single point with band energies, 3 runs (8 atoms, 5×5×5 k-mesh): from 8 s (bands at 8 k-points) to 12 s (bands at 28 k-points) on 4 vCPUs (AMD EPYC), summing to 31 s.", "r²SCAN+SOC single point with band energies, 2 runs (8 atoms, 5×5×5 k-mesh): 11 s (bands at 71 k-points) and 13 s (bands at 96 k-points) on 16 vCPUs (AMD EPYC).", "Gaussian-process model of a hybrid's correction to the bands, 3 runs: 1 to 2 s each on 4 vCPUs, summing to 5 s.", "HSE06+SOC single point with band energies, 2 runs (8 atoms, 54 k-points, light settings): 62 s (bands at 20 k-points) and 66 s (bands at 28 k-points) on 16 vCPUs (AMD EPYC).", "BoltzTraP2, band interpolation and Boltzmann transport (8 atoms, 18 bands, 173 irreducible k-points): 10 s on 4 vCPUs (AMD EPYC).", "BoltzTraP2, band interpolation and search for valleys (8 atoms, 18 bands, 173 irreducible k-points): 4 s on 4 vCPUs (AMD EPYC).", "Together these used 44 vCPU-minutes."]}}